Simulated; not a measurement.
{"material": "Pmc2₁ ScAlN₂(010) on Pnma NiSi(001)", "what": "A dielectric film's permittivity, and the inverse capacitance of its ideal interface, calculated in r²SCAN+rVV10", "check_against_measurements": "The interface capacitance from this method failed its check against measurements, so it is only an ideal, abrupt interface's and shouldn't be taken for a real device's. On six measured capacitors it did worse than guessing, being about 60 m²/F too low for two of amorphous Al₂O₃, for which sapphire stood in, and from 7 too low to 9 too high for the others. The permittivities were far better than guessing, but also missed the bars that were set beforehand: the static one through a few crystals with soft modes, and the electronic one narrowly.", "cell": {"method": "Both lattices are from r²SCAN+rVV10 in VASP, and the electrode is strained to fit the film. This is the pair's smallest fit, whose faces needn't be those that would grow. The learned potential PET-MAD, with D3's dispersion, relaxed 32 placings and chose the endings and how the two lie. r²SCAN+rVV10 in our DFT code then relaxed the stack to 0.01 eV/Å, within any symmetry that it nearly had, and with the electrode's last 3 Å held where that potential left it. The DFT runs have no spin. It wasn't searched for unstable modes, and nothing tests whether the two would react.", "film": {"bulk_lattice_lengths_A": [3.322, 5.916, 4.934], "atoms": 32, "thickness_between_outer_atoms_A": 21.6, "plane_at_the_interface_before_relaxing": "1 N and 1 Sc"}, "electrode": {"bulk_lattice_lengths_A": [5.109, 3.329, 5.567], "atoms": 20, "thickness_between_outer_atoms_A": 13.1, "plane_at_the_interface_before_relaxing": "1 Si", "strain_in_the_plane": "−0.2% and −3.4%"}, "shortest_distance_across": "1.77 Å, from the electrode's Si to the film's N"}, "warnings": ["The film is one ordered cell that stands in for an alloy, and its face is named on that cell's axes."], "definitions": "The permittivity is along the film's normal. For a film of thickness t, 1/C per area is t/(ε ε₀) plus this one interface's inverse capacitance, and a capacitor's other interface adds its own. t counts from where the film would begin if all its atoms had the density of its middle, and each Å by which that plane is moved into the film adds 11.29/ε m²/F. A negative value only means that the film acts thinner than t. The added oxide thickness is the same quantity in Å of SiO₂. The electrode's imperfect screening is included. A small part of that, the Fermi level's rise within its bands, was worked out from its levels outside the program. Here t counts from 0.59 Å above the electrode's highest atom. Our DFT code's own output counts t from the input's dielectric_boundary, midway between the two sides, and lacks that small part, so it prints another value.", "with_relaxed_ions": {"method": "r²SCAN+rVV10, on 8×5 k-points with 0.15 eV of Gaussian smearing. A charged sheet over the film draws in 3×10¹² holes per cm², and the values come from a straight line through the potential's change in the film. The ions relax in its field, at 0 K, with the film free along its normal and in shear but clamped in its plane. Constant forces cancel those that the first relaxation left. Electrons were tried first, with frozen ions, and gave no value.", "program": "Our DFT code (PAW, 500 eV)", "known_error": "The permittivity was a median of 4% from measurements at room temperature, on 39 crystals, but four of the five measured above 30 came out 18 to 110% too high. The inverse capacitance failed its check, and in trials on about 40 stacks a thicker film, a tighter relaxation or an electrode's finer k-mesh moved it by up to 0.8 m²/F, but for one that then fell into another structure.", "warnings": ["Some of these results are doubtful; see the notes after them."], "errors_from_the_lines_bend_and_any_leak_alone": {"permittivity": 0.2, "inverse_capacitance_m2_per_F": 0.2}, "static_permittivity": 9.84, "inverse_interface_capacitance_m2_per_F": -0.2, "added_oxide_thickness_A": -0.1, "notes_on_the_results": {"warnings": ["The gate stack's results may be far off because 1.3% of the carriers leaked into the film. Try fewer carriers or a smaller smearing width. If the film atoms closest to the channel are conducting, move dielectric_boundary past them.", "The gate stack's results may be inaccurate because the permittivity varies by 1.7% near the middle of the film. Use a thicker film of one material."]}}, "with_frozen_ions": {"method": "r²SCAN+rVV10, on 8×5 k-points with 0.15 eV of Gaussian smearing. A charged sheet over the film draws in 3×10¹² holes per cm², and the values come from a straight line through the potential's change in the film. The ions are frozen. Electrons were tried first, with frozen ions, and gave no value.", "program": "Our DFT code (PAW, 500 eV)", "known_error": "The permittivity was 5% too high on average, against 36 measured crystals. This inverse capacitance wasn't compared with measurements. A k-mesh twice as fine moved it by up to 0.3 m²/F on ten electrodes. VASP repeated it within 0.5 on five of the six stacks that had a value in both codes.", "warnings": ["Some of these results are doubtful; see the notes after them."], "errors_from_the_lines_bend_and_any_leak_alone": {"permittivity": 0.05, "inverse_capacitance_m2_per_F": 0.2}, "electronic_permittivity": 5.23, "inverse_interface_capacitance_m2_per_F": -0.2, "added_oxide_thickness_A": -0.1, "notes_on_the_results": {"warnings": ["The gate stack's results may be far off because 1.3% of the carriers leaked into the film. Try fewer carriers or a smaller smearing width. If the film atoms closest to the channel are conducting, move dielectric_boundary past them."]}}, "bulk_crystal": {"method": "The dielectric response of the film's bulk crystal in r²SCAN+rVV10, along the film's normal, at 0 K and in a fixed cell", "program": "our DFT code", "known_error": "Against measurements, the electronic value was 5% too high on average (41 crystals). The static one was a median of 5% off (43), but up to 60% too high where a mode is soft, and over three times too high in rutile.", "pressure_at_this_lattice_GPa": -0.7, "static_permittivity": 9.84, "electronic_permittivity": 5.24}, "structure": {"about": "As relaxed above. The first 32 atoms are the film's.", "cell_in_the_plane_A": [[3.322, 0.0], [0.0, 4.934]], "symbols": "Sc N Al N N Al N Sc Sc N Al N N Al N Sc Sc N Al N N Al N Sc Sc N Al N N Al N Sc Si Ni Ni Si Si Ni Ni Si Si Ni Ni Si Si Ni Ni Si Si Ni Ni Si", "positions_A": "3.33 4.96 42.16; 3.33 2.92 42.11; 1.66 2.48 41.28; 1.66 0.55 41.14; 1.66 3.01 39.46; 1.66 4.89 39.34; 3.33 0.36 38.44; 3.33 2.52 38.39; 0.00 0.05 36.32; 0.00 2.83 36.27; 1.66 2.43 35.35; 1.66 0.55 35.23; 1.66 3.02 33.57; 1.66 4.90 33.46; 0.00 0.37 32.53; 0.00 2.52 32.49; 0.00 0.06 30.42; 0.00 2.83 30.37; 1.66 2.43 29.44; 1.66 0.55 29.33; 1.66 3.02 27.67; 1.66 4.90 27.56; 0.00 0.37 26.63; 0.00 2.53 26.58; 0.00 4.99 24.53; 0.00 2.84 24.47; 1.66 2.43 23.53; 1.66 0.55 23.44; 1.66 3.01 21.75; 1.66 4.89 21.69; 0.00 0.41 20.80; 0.00 2.59 20.56; 0.00 2.60 6.00; 1.66 1.14 6.48; 1.66 3.57 7.13; 0.00 0.14 7.64; 1.66 1.93 8.65; 0.00 3.47 9.25; 0.00 0.99 9.91; 1.66 4.38 10.52; 0.00 2.62 11.46; 1.66 1.08 12.07; 1.66 3.54 12.73; 0.00 0.15 13.35; 1.66 1.92 14.29; 0.00 3.46 14.87; 0.00 0.99 15.56; 1.66 4.39 16.18; 0.00 2.57 17.17; 1.66 1.06 17.79; 1.66 3.57 18.32; 0.00 0.05 19.06"}, "run_times": ["structure search with the learned potential PET-MAD and D3 (52 atoms): 134 s on 16 vCPUs (AMD EPYC).", "r²SCAN+rVV10 relaxation of the stack in our DFT code (52 atoms): 91 s on 16 vCPUs (AMD EPYC).", "r²SCAN+rVV10 gating of the stack with frozen ions in our DFT code, 2 runs (52 atoms): 161 to 167 s each on 16 vCPUs (AMD EPYC).", "r²SCAN+rVV10 gating of the stack with relaxed ions in our DFT code (52 atoms): 671 s on 16 vCPUs (AMD EPYC).", "r²SCAN+rVV10 dielectric response of the bulk crystal in our DFT code (8 atoms): 21 s on 16 vCPUs (AMD EPYC)."]}